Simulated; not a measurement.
{"film": "CoSi2", "face": "CoSi₂(110)", "precursor": "Co(iPr-amd)2", "co_reactants": ["SiHCl3", "H2"], "abbreviations": {"HiPr-amd": "N,N'-diisopropylacetamidine, C8H18N2", "iPr-amd": "N,N'-diisopropylacetamidinate, C8H17N2"}, "about": "A calculated cycle of thermal atomic layer deposition (ALD), in growth on one face of the film itself, so it says nothing of nucleation on another material. Its values are calculated, and use a measurement only where they say so. The precursor and the process may never have been tried, and volatility wasn't calculated. * marks an adsorbed species, (g) a gas and (s) a solid. Formulas show which atoms are joined, and no multiple bonds.", "caveat": "In rev-vdW-DF2's tests of this slab with Cl, CO and an adatom, a finer k-mesh than the energies' moved an energy of adsorption by up to 0.03 eV (1.8%), a wider cell (where the site was the same) by 0.02 eV (1.3%), and more held layers by 0.03 eV (1.8%), where the percentages are of those energies' mean size.", "series": ["Thermal ALD on CoSi₂(110) with SiHCl3 and then H2, in which the metal's precursor changes", "Thermal ALD on CoSi₂(110) from Co(iPr-amd)2, in which the co-reactant changes", "Thermal ALD from Co(iPr-amd)2 and SiHCl3 and then H2, in which the film or its face changes"], "conditions": "Co(iPr-amd)2 at 10 Pa for 2 s, then SiHCl3 at 100 Pa for 10 s, then H2 at 100 Pa for 10 s, each followed by 5 s in vacuum.", "method": {"slab": "The slab was cut from the crystal at rev-vdW-DF2's lattice (a = 5.349 Å), and is 7.6 Å thick, with its lowest 60% of atoms held and Co and Si outermost. In rev-vdW-DF2 its surface energy is 16% above that of the lowest face that was tried, (111), at chemical potentials midway between those of the film's equilibria with its two neighbouring solids.", "dft": "Plane-wave PAW DFT in our DFT code. Each adsorbed fragment and each step was calculated alone on a slab about 11 to 14 Å wide. Learned potentials proposed poses and paths, and rev-vdW-DF2 gave the structures and the adsorbates' harmonic vibrations. r²SCAN+rVV10, optB88-vdW and RPBE are single points on those. optB88-vdW is close kin to rev-vdW-DF2, so their agreement shows little. RPBE has no dispersion, and can leave a molecule unbound on those structures, which acts as a false barrier to its landing, so its kinetics means little for bulky precursors.", "network": "The steps were listed by rule: the loss of each ligand, the scissions of small fragments, chosen transfers of H and of ligands, and the ways to volatile products. A step outside that list may be faster. A metal complex or silane that any of our cycles doses is taken only in the pose in which it lands, even where a step makes it on the face. Some have a form that is lower by 0.2 to about 2 eV, so such a step can be far too slow. A larger ligand breaks down only by the one or two routes that a rough search with the learned potential PET-MAD found easiest, and takes H in one order. That choice matters: for one Ru precursor, adding other cycles' carbon fragments cut the growth 7 to 600 times, and the precursor's own deposition thousands of times.", "rates": "Harmonic transition-state theory, on the adsorbates' own modes less a saddle's lowest, with those under 50 cm⁻¹ raised to that, and ideal gases with their full entropy. There's no tunnelling, and equivalent paths count once. Diffusion and a molecule's landing in its adsorbed state are assumed to have no barrier. An atom joins or leaves a solid, with no barrier, as a bare adatom. On a flat face a lone one usually lies well above the solid, so the last ligand may leave more easily at a real step or island. A metal atom can also do so with one of the face's O, as at a kink, and in a further run with one halogen. Either can give etching, which may or may not be real. Where DFT's layers of a compound film's own elements, or of Al or Zn, gather into islands, atoms also pass straight between those and the solids, which can speed etching as well as growth, though a step's values are a lone adatom's. Other atoms first have to leave theirs.", "simulation": "Our own mean-field rate equations, with 15 sites a nm² and nothing fitted to measurements, ran from the clean face for up to 100 cycles. Residues can go on building up for thousands, so even a growth that isn't marked as still changing may later fall, or stop. By-products never return, one with a metal, Si or B but no C or H leaves no faster than its vapour pressure in that functional allows (where it isn't also a reactant, and the calculated solids and 100 Pa of O2 can make it up; RPBE's is often many powers of ten above the others', and can give false etching), and the face keeps its structure. In a cycle, residues stay on top and block the face, and a solid that their chemical potentials favour is only noted. The precursor was also run by itself, on the steps that all its cycles on this face share, and once more with its metal's carbides, nitrides, oxides and phosphides free to grow and one atomic layer of the film within reach. Any carbon of its own can also become graphite, with no barrier, in a third such run, and in no other. In those three its own O, and its N except on a nitride, are crowded as its other fragments are. No other solid has a surface of its own, so the model can miss the growth of an oxide that ends a real window. The cycles ended sooner only where they repeated exactly, or were very slow to integrate. Any others are marked as still changing if their deposit varied by over 5% plus 0.005 atoms a nm² in the last 30, unless they swing. A swing's mean can depend on the time steps. The metal and each calculated compound of the film's two elements can grow, with no barrier to nucleation or to mixing, though a bare metal atom reaches a compound only through its pure solid, and one atomic layer of the earlier film can react in each cycle, or in the whole of a reactant's run by itself. Many windows rest on that depth. Si or B that nothing takes up stays adsorbed, so its dose limits itself by assumption. Bare foreign adatoms that are under 1e-20 a site name no solid, unless the face also holds islands of them, or bare carbon chains.", "crowding": "A fragment's binding weakens as in DFT's layers of it, or of one with the same two or more atoms other than H, and steeply beyond the densest, which a small cell can make too sharp for a large ligand. Any other, and NH3, is raised by the layer's spreading pressure times its van der Waals footprint, and if it's volatile by at most its binding. Any attraction in DFT's layers is left out, unless single atoms gather into islands. A gas with a calculated vapour pressure counts as volatile above 1e-4 Pa, a sharp switch that can itself start or stop the growth. Only this cycle's own layers lend their curves, so another cycle on this face may crowd the same fragment differently. A molecule that may lie on top of the layer takes almost no room, so one that evaporates slowly can pile up past a layer. A metal complex's saddle is raised as its reactants are, and any other by the mean of its two sides. There are no hydrogen bonds between unlike species, so NH3 and H2O are hindered too much. In 5678 of our rev-vdW-DF2 calculations of a fragment or a saddle in a layer of another, made after this rule was chosen, the mean rise was 0.52 eV, and 0.80 eV by this rule, whose mean error was 0.50 eV (77% of the rises' mean size). 40% of those layers were of O, CO, Cl or F, and 75% on pure metals. A full layer can jam, since a step's products need their whole size in it, which can give a false lack of growth. Growth can be very sensitive to those sizes: making one residue 7% smaller cut one cycle's a hundredfold, and giving fragments that differ only in H their own sizes, in place of one, moved some onsets by over 200 K, in several functionals alike. The model also assumes that H crowds only H, that bare metal atoms crowd only each other, that a co-reactant's own O, N, halogen, Si, B, Al or Zn species crowd only each other (but for O beside a halide or oxide precursor), and that all the rest crowd each other. In DFT's layers those groups do crowd each other. The assumption stands in for a real layer's defects and for reactions on top of it, so the groups' amounts can add up to more than a real face holds. One further run has a single group. Where a layer was calculated in two cells, and its lone fragment binds more strongly in the wider one than in the narrower, that gain is left out, as is any smaller repulsion."}, "checks_against_measurements": ["This model missed our pass mark against published processes (70% of each outcome right, and temperatures within 50 K, better than guessing their median and 75% in order). So did an earlier version, whose cases guided its changes. It ran at its own doses, on flat faces, and is fitted to no case, but wasn't built blind to any. Growth counted, self-limited or not, at any temperature that the paper tried, unless one foreign solid stayed favoured. The figures are rev-vdW-DF2's. Its new cases are too few for a pass. Of 6 processes that grew the metal, it grew it in 3, but all of those are just old cases with one more dose. In 6 that grew an oxide or a nitride, it grew no metal, but nothing else either. For 7 precursors, its temperatures of decomposition were a mean 219 K from the published ones (42% of the absolute temperature; +162 K with its sign), or 120 K (23%; +40 K) if their carbon can become graphite, against 85 K for guessing their median. Many of the published ones are only upper bounds, and one is disputed. On the old cases, which are no test of the changes, it grew the metal in 19 of the 24 that did (RPBE in 4, and rev-vdW-DF2 in 2 if every adsorbate crowds every other), and wrongly in 3 of the 11 that didn't. It was off by 78 K (16%; +58 K) in 18 lowest reported temperatures of growth, against 47 K for guessing, and by 267 K (50%; +255 K) in 8 of decomposition, or 126 K (24%; +37 K) with graphite, against 86 K. Temperatures outside 50 to 650 °C count as those ends, and without graphite 9 of the 15 precursors didn't decompose below 650 °C. Most of the processes that grew the metal burn the ligands of Ru, Rh or Ir, and none confirms the model's growth from a chloride, or of a silicide or an aluminide.", "The model also missed our pass mark on published processes for Co, Cu, Ni, Pt, W and four nitrides, with no silicide or aluminide among them. They were listed beforehand, but the model was then changed after runs on closely related cycles, and a few weren't calculated. In rev-vdW-DF2 it grew the metal in 13 of 15 that did (7 if every adsorbate crowds every other, and 4 in RPBE), though two of those were only a Cu precursor's own decomposition. The count stayed at 13 until more of nitrogen's steps were added, which made it 14, but that came after these results had been seen, so the gain is no test. It grew the metal in just 2 of 12 more that had been set aside as poorer tests. It grew a conducting nitride in 2 of 10 that did, and only from 450 °C. Of 28 that gave an oxide, another nitride or nothing, it wrongly grew the conductor in 11 (4 with that crowding), and nothing in 14. With O₂ or O₃ as the only co-reactant, all 12 processes of Co, Cu, Ni and W really gave oxides, but it gave the metal in 7. It was off by a mean 122 K (23% of the absolute temperature; +89 K with its sign) in 11 lowest reported temperatures of growth, most of all on the nitrides, against 79 K for guessing their median. In 11 temperatures of decomposition, many only bounds and none on Cu or Ni, it was off by 264 K (51%; +264 K), or 135 K (26%; +84 K) with graphite, against 66 K. Those figures count as 650 °C the 2 that didn't grow below that, and the 7 that didn't decompose (1 with graphite).", "Against the tabulated enthalpies of 26 whole reactions of 12 precursors (halides, carbonyls and RuO₄), for each molecule of precursor, the mean absolute error was 1.57 eV (47% of the mean size) in rev-vdW-DF2, 1.59 (47%) in r²SCAN+rVV10, 1.94 (57%) in optB88-vdW and 1.76 (52%) in RPBE. Every one was too far uphill in every method, so the methods' spread doesn't show this error. VASP repeated three of them in all but RPBE, and was a further 0.05 to 0.36 eV uphill (2% to 13% of the error). In rev-vdW-DF2, 93 differences between them of over 0.3 eV (5.1 on average) were 15% off, and 95% had the right sign. So rev-vdW-DF2 missed our pass mark (0.5 eV and 15%). For 3 that burn two precursors' ligands, the mean absolute error was 5.53 eV (8.9% of the mean size) in rev-vdW-DF2, 4.46 (7.1%) in r²SCAN+rVV10, 5.67 (9.1%) in optB88-vdW and 4.88 (7.8%) in RPBE. So rev-vdW-DF2 missed our pass mark (the same).", "Against 15 barriers of small molecules on Ru, Rh, Ir and NiAl, derived from measurements (three are those of functionals that match molecular beams, one of them RPBE), the mean absolute error was 0.41 eV (46% of the mean size) in rev-vdW-DF2, 0.50 (55%) in r²SCAN+rVV10, 0.35 (39%) in optB88-vdW and 0.16 (18%) in RPBE. On average rev-vdW-DF2 put the 7 from the gas 0.56 eV (77%) too low, the 5 splittings on the surface 0.29 eV (31%) too low and the 3 recombinations 0.28 eV (22%) too high. In rev-vdW-DF2, 29 differences between them of over 0.2 eV (0.87 on average) were 58% off, and 86% had the right sign. So rev-vdW-DF2 missed our pass mark (0.2 eV and 25%, with differences under 50% off and 85% right in sign). RPBE met it. Trends between faces are barely tested. No measured case had a halogen, a precursor or a large ligand, or was on Mo or a silicide.", "Against 9 binding energies of H, O and small molecules on Ru, Rh and Ir, derived from measurements, the mean absolute error was 0.33 eV (29% of the mean size) in rev-vdW-DF2, 0.49 (43%) in r²SCAN+rVV10, 0.33 (29%) in optB88-vdW and 0.29 (25%) in RPBE. In rev-vdW-DF2, all of them were too strong. RPBE's error is mostly that of NH₃ and two alkanes, which it binds too weakly or not at all. In rev-vdW-DF2, 7 differences between them of over 0.2 eV (0.61 on average) were 25% off, and 100% had the right sign. So rev-vdW-DF2 missed our pass mark (0.2 eV and 25%, with differences under 50% off and 85% right in sign). Trends between faces are barely tested. No measured case had a halogen, a precursor or a large ligand, or was on Mo or a compound."], "this_network": {"fragments": 101, "steps": {"with a saddle": 135, "with no saddle on their lowest proposed path": 4, "with an estimated top": 2, "dropped, since a fragment of theirs falls apart by itself": 2}, "layers": 18}, "how_steps_are_given": "Each functional's list is the reaction energy and the barrier (electronic, in eV), and log10 of the rate constant per second at 200, 300 and 400 °C. All are for the bare face, and count from reactants that lie apart, so crowding changes them. A rate is the constant times each reactant's coverage, and a landing's is for one site at its dose's pressure. The bonds and the prefactor are rev-vdW-DF2's, and the prefactor goes with the electronic barrier at 300 °C. The lists of fastest steps rank only scissions, chosen transfers and desorption, and not additions or most other reverse steps, which may be faster.", "cycle": {"simulation": "rev-vdW-DF2's at 400 °C", "outcome": "self-limited growth, off the film's composition", "its last cycle's balance for each Co atom, to two figures, without traces but with side reactions, which an endless supply of gas can make huge": "1.1 Co(iPr-amd)2(g) + 0.34 SiHCl3(g) → 0.039 Co2Si(s) + 0.92 Co(s) + 0.046 CoCl2(g) + 0.23 HiPr-amd(g) + 0.37 CH3CHCH2(g) + 0.3 SiCl2(g) + 4.7 C2H4(g) + 3.7 HCN(g) + 2.2 H2(g) + 0.51 CH4(g) + 0.33 HCl(g)", "route": "One closed route along that cycle's net flows, for one unit of Co. Others run beside it, so its net reaction needn't be the balance. On balance this route takes up no SiHCl3 and H2.", "net": {"reaction": "Co(iPr-amd)2(g) → Co(s) + 6 C2H4(g) + 4 HCN(g) + 3 H2(g)", "electronic energy, and free energy at 200, 300 and 400 °C with each gas at 1 bar, in eV": {"rev-vdW-DF2": [11.71, 1.31, -0.55, -2.39], "r²SCAN+rVV10": [13.47, 3.06, 1.21, -0.63], "optB88-vdW": [11.39, 0.99, -0.86, -2.71], "RPBE": [8.92, -1.49, -3.34, -5.18]}, "agreement": "The functionals disagree on the sign at 300 °C, where they differ by up to 4.55 eV, or 305% of its mean size.", "by_other_methods": {"about": "Enthalpy at 298 K, partly from measurement. The gases and the solid's free atoms are in each method, in Gaussians, with rev-vdW-DF2's vibrations. The atoms condense by their elements' measured enthalpies of sublimation (CRC Handbook, 2000), and a compound forms from its elements in rev-vdW-DF2. It has no spin–orbit coupling, whose lowering of a heavy atom would put deposition further downhill. No rate or simulation uses it. Against the tabulated enthalpies of 12 reductions of gaseous halides and oxides by H₂, the mean absolute error was 0.46 eV (20% of the mean size) in ωB97M-V, 0.55 (23%) in ωB97M(2) and 0.35 (15%) in CCSD(T). So ωB97M-V missed our pass mark (0.5 eV and 15%). On the 26 reactions by which the slabs' methods were checked, the mean absolute error was 0.72 eV (21% of the mean size) in ωB97M-V, 0.85 (25%) in ωB97M(2) and 0.32 (9.4%) in CCSD(T). On the 3 that burn ligands, the mean absolute error was 1.68 eV (2.7% of the mean size) in ωB97M-V, 1.68 (2.7%) in ωB97M(2) and 0.32 (2.1%) in CCSD(T) (on the 1 that gave a value). No scored case had Rh or Ir. The double hybrid ωB97M(2) can break down on Ni and Co complexes: it gives 4.0 eV for Ni(CO)4 → Ni + 4 CO, over twice CCSD(T)'s 1.9. No scored case had Co.", "enthalpy_at_25_°C_eV": {"ωB97M-V": 10.48, "ωB97M(2)": 10.53}}}, "doses": [{"dose": "Co(iPr-amd)2", "sum": "Co(iPr-amd)2(g) → Co(s) + 4 HCN(g) + 4 CHCC* + 13 H2(g)", "steps": [{"step": "Co(iPr-amd)2(g) → Co(iPr-amd)2*", "rev-vdW-DF2": [-2.75, 0.0, 3.6, 3.6, 3.6], "r²SCAN+rVV10": [-2.38, 0.0, 3.6, 3.6, 3.6], "optB88-vdW": [-2.88, 0.0, 3.6, 3.6, 3.6], "RPBE": [0.94, 0.94, -16.7, -14.8, -13.4]}, {"step": "Co(iPr-amd)2* → Co(iPr-amd)* + iPr-amd*", "note": "Its top is the highest of several saddles. In DFT further bonds parted beyond its top.", "rev-vdW-DF2": [-3.17, 0.55, 7.4, 8.4, 9.0], "r²SCAN+rVV10": [-3.31, 0.33, 9.7, 10.2, 10.6], "optB88-vdW": [-2.94, 0.47, 8.2, 9.0, 9.6], "RPBE": [-3.39, 0.47, 8.2, 9.0, 9.6], "bonds_at_the_saddle": "Co–N 3.02 Å", "log10_prefactor": 13.1}, {"step": "Co(iPr-amd)* → Co(CH3CH(CH3)NC(CH2)NCH(CH3)CH3)* + H*", "times": "2", "rev-vdW-DF2": [0.47, 1.66, -3.9, -1.1, 0.9], "r²SCAN+rVV10": [0.34, 1.68, -4.2, -1.3, 0.7], "optB88-vdW": [0.53, 1.77, -5.1, -2.1, 0.0], "RPBE": [0.87, 1.98, -7.4, -4.0, -1.6], "bonds_at_the_saddle": "C–H 1.49 Å", "log10_prefactor": 13.5}, {"step": "Co(CH3CH(CH3)NC(CH2)NCH(CH3)CH3)* → Co* + CH3CH(CH3)NC(CH2)NCH(CH3)CH3*", "times": "2", "rev-vdW-DF2": [-0.47, 0.87, 4.3, 5.9, 7.0], "r²SCAN+rVV10": [-0.56, 1.06, 2.3, 4.3, 5.6], "optB88-vdW": [-0.44, 0.74, 5.7, 7.1, 8.0], "RPBE": [-0.36, 0.55, 7.8, 8.7, 9.4], "bonds_at_the_saddle": "Co–C 3.06 Å", "log10_prefactor": 13.6}, {"step": "Co* + iPr-amd* → Co(iPr-amd)*", "rev-vdW-DF2": [0.39, 0.78, 4.7, 6.1, 7.0], "r²SCAN+rVV10": [0.41, 0.78, 4.7, 6.0, 7.0], "optB88-vdW": [0.41, 0.81, 4.4, 5.8, 6.8], "RPBE": [0.44, 1.0, 2.3, 4.1, 5.4], "bonds_at_the_saddle": "Co–N 2.32 Å", "log10_prefactor": 12.9}, {"step": "CH3CH(CH3)NC(CH2)NCH(CH3)CH3* → CH3CH(CH3)NC(CH)NCH(CH3)CH3* + H*", "times": "2", "rev-vdW-DF2": [-0.13, 0.69, 7.4, 8.4, 9.1], "r²SCAN+rVV10": [-0.27, 0.7, 7.3, 8.4, 9.1], "optB88-vdW": [-0.05, 0.8, 6.3, 7.5, 8.4], "RPBE": [-0.04, 0.78, 6.5, 7.7, 8.5], "bonds_at_the_saddle": "C–H 1.75 Å", "log10_prefactor": 14.5}, {"step": "CH3CH(CH3)NC(CH)NCH(CH3)CH3* → CH3CH(CH3)NC(C)NCH(CH3)CH3* + H*", "times": "2", "rev-vdW-DF2": [-0.02, 0.39, 9.9, 10.5, 10.9], "r²SCAN+rVV10": [-0.07, 0.43, 9.5, 10.2, 10.7], "optB88-vdW": [-0.02, 0.42, 9.6, 10.3, 10.7], "RPBE": [-0.03, 0.43, 9.5, 10.2, 10.7], "bonds_at_the_saddle": "C–H 1.72 Å", "log10_prefactor": 14.0}, {"step": "CH3CH(CH3)NC(C)NCH(CH3)CH3* → CH3CH(CH3)NCC* + CH3CH(CH3)N*", "times": "2", "rev-vdW-DF2": [0.1, 0.75, 5.7, 7.1, 8.0], "r²SCAN+rVV10": [0.14, 0.77, 5.6, 6.9, 7.9], "optB88-vdW": [-0.04, 0.68, 6.5, 7.7, 8.6], "RPBE": [-0.18, 0.68, 6.6, 7.8, 8.6], "bonds_at_the_saddle": "C–N 2.14 Å", "log10_prefactor": 13.7}, {"step": "CH3CH(CH3)NCC* → CH3CH(CH3)N* + C2*", "times": "2", "rev-vdW-DF2": [-0.35, 0.59, 7.5, 8.5, 9.3], "r²SCAN+rVV10": [-0.57, 0.56, 7.8, 8.8, 9.5], "optB88-vdW": [-0.42, 0.61, 7.3, 8.4, 9.2], "RPBE": [-0.5, 0.54, 8.1, 9.0, 9.7], "bonds_at_the_saddle": "C–N 1.92 Å", "log10_prefactor": 13.8}, {"step": "CH3CH(CH3)N* → CH3CH(CH2)N* + H*", "times": "4", "rev-vdW-DF2": [0.39, 1.16, 1.3, 3.3, 4.6], "r²SCAN+rVV10": [0.17, 1.17, 1.1, 3.1, 4.5], "optB88-vdW": [0.52, 1.25, 0.3, 2.4, 3.9], "RPBE": [0.69, 1.32, -0.4, 1.8, 3.4], "bonds_at_the_saddle": "C–H 1.62 Å", "log10_prefactor": 13.4}, {"step": "CH3CH(CH2)N* → CH3CH(CH)N* + H*", "times": "4", "rev-vdW-DF2": [0.05, 0.44, 9.5, 10.1, 10.6], "r²SCAN+rVV10": [0.04, 0.47, 9.1, 9.8, 10.4], "optB88-vdW": [0.02, 0.46, 9.2, 9.9, 10.4], "RPBE": [0.14, 0.49, 8.9, 9.7, 10.2], "bonds_at_the_saddle": "C–H 1.79 Å", "log10_prefactor": 14.0}, {"step": "CH3CH(CH)N* → CH3C(CH)N* + H*", "times": "4", "rev-vdW-DF2": [-0.01, 0.7, 7.6, 8.6, 9.3], "r²SCAN+rVV10": [-0.18, 0.65, 8.0, 9.0, 9.7], "optB88-vdW": [0.06, 0.8, 6.5, 7.7, 8.6], "RPBE": [-0.01, 0.7, 7.5, 8.5, 9.3], "bonds_at_the_saddle": "C–H 1.48 Å", "log10_prefactor": 14.7}, {"step": "CH3C(CH)N* → CH2C(CH)N* + H*", "times": "4", "rev-vdW-DF2": [0.02, 0.98, 3.6, 5.2, 6.3], "r²SCAN+rVV10": [-0.2, 1.01, 3.3, 4.9, 6.1], "optB88-vdW": [0.13, 1.01, 3.3, 4.9, 6.0], "RPBE": [0.29, 1.11, 2.3, 4.1, 5.3], "bonds_at_the_saddle": "C–H 1.74 Å", "log10_prefactor": 13.8}, {"step": "CH2C(CH)N* → CHC(CH)N* + H*", "times": "4", "rev-vdW-DF2": [0.32, 0.62, 7.8, 8.8, 9.5], "r²SCAN+rVV10": [0.28, 0.67, 7.3, 8.4, 9.1], "optB88-vdW": [0.33, 0.66, 7.4, 8.4, 9.2], "RPBE": [0.36, 0.68, 7.2, 8.3, 9.1], "bonds_at_the_saddle": "C–H 1.82 Å", "log10_prefactor": 14.2}, {"step": "CHC(CH)N* → CHCCH* + N*", "times": "4", "rev-vdW-DF2": [1.44, 1.8, -5.5, -2.2, 0.1], "r²SCAN+rVV10": [1.45, 1.96, -7.2, -3.6, -1.1], "optB88-vdW": [1.28, 1.68, -4.2, -1.1, 1.0], "RPBE": [1.28, 1.81, -5.6, -2.3, 0.1], "bonds_at_the_saddle": "C–N 2.13 Å", "log10_prefactor": 13.6}, {"step": "CHCCH* → CHCC* + H*", "times": "4", "rev-vdW-DF2": [0.08, 0.76, 6.5, 7.7, 8.5], "r²SCAN+rVV10": [-0.1, 0.75, 6.6, 7.8, 8.7], "optB88-vdW": [0.15, 0.85, 5.5, 6.9, 7.9], "RPBE": [0.29, 0.97, 4.2, 5.8, 7.0], "bonds_at_the_saddle": "C–H 1.62 Å", "log10_prefactor": 14.4}, {"step": "C2* → 2 C*", "times": "2", "rev-vdW-DF2": [0.64, 1.59, -3.5, -0.6, 1.4], "r²SCAN+rVV10": [0.49, 1.84, -6.2, -2.8, -0.5], "optB88-vdW": [0.66, 1.55, -3.1, -0.3, 1.7], "RPBE": [0.55, 1.69, -4.5, -1.5, 0.7], "bonds_at_the_saddle": "C–C 2.17 Å", "log10_prefactor": 13.3}, {"step": "C* + N* → CN*", "times": "4", "rev-vdW-DF2": [-0.33, 1.0, 2.4, 4.3, 5.5], "r²SCAN+rVV10": [-0.25, 1.32, -1.0, 1.5, 3.2], "optB88-vdW": [-0.24, 1.02, 2.3, 4.1, 5.4], "RPBE": [-0.41, 1.07, 1.7, 3.7, 5.0], "bonds_at_the_saddle": "C–N 2.11 Å", "log10_prefactor": 13.1}, {"step": "CN* + H* → HCN*", "times": "4", "rev-vdW-DF2": [-0.37, 0.52, 7.4, 8.3, 9.0], "r²SCAN+rVV10": [-0.22, 0.87, 3.7, 5.3, 6.4], "optB88-vdW": [-0.38, 0.52, 7.4, 8.3, 9.0], "RPBE": [-0.41, 0.55, 7.1, 8.1, 8.8], "bonds_at_the_saddle": "C–H 1.75 Å", "log10_prefactor": 12.9}, {"step": "HCN* → HCN(g)", "times": "4", "rev-vdW-DF2": [1.46, 1.46, 2.2, 4.8, 6.6], "r²SCAN+rVV10": [1.75, 1.75, -0.9, 2.2, 4.4], "optB88-vdW": [1.39, 1.39, 3.0, 5.4, 7.1], "RPBE": [0.78, 0.78, 9.4, 10.7, 11.7], "log10_prefactor": 17.6}, {"step": "2 H* → H2*", "times": "13", "rev-vdW-DF2": [0.13, 0.34, 10.7, 11.4, 11.8], "r²SCAN+rVV10": [0.29, 0.49, 9.2, 10.1, 10.7], "optB88-vdW": [0.09, 0.34, 10.7, 11.4, 11.8], "RPBE": [0.07, 0.31, 11.1, 11.7, 12.1], "bonds_at_the_saddle": "H–H 1.38 Å", "log10_prefactor": 14.4}, {"step": "H2* → H2(g)", "times": "13", "rev-vdW-DF2": [0.39, 0.39, 11.3, 11.8, 12.2], "r²SCAN+rVV10": [0.52, 0.52, 9.9, 10.7, 11.2], "optB88-vdW": [0.36, 0.36, 11.6, 12.1, 12.4], "RPBE": [0.22, 0.22, 13.0, 13.1, 13.1], "log10_prefactor": 15.3}, {"step": "Co* → Co(s)", "reaction_energy_eV": {"rev-vdW-DF2": 1.18, "r²SCAN+rVV10": 1.08, "optB88-vdW": 1.07, "RPBE": 1.26}}]}, {"dose": "H2", "sum": "4 CHCC* + 10 H2(g) → 6 C2H4(g)", "steps": [{"step": "CHCC* → C2* + CH*", "times": "4", "rev-vdW-DF2": [0.5, 1.64, -4.0, -1.0, 1.1], "r²SCAN+rVV10": [0.31, 1.75, -5.1, -2.0, 0.3], "optB88-vdW": [0.46, 1.6, -3.5, -0.6, 1.4], "RPBE": [0.43, 1.61, -3.6, -0.7, 1.3], "bonds_at_the_saddle": "C–C 2.26 Å", "log10_prefactor": 13.4}, {"step": "H2(g) → H2*", "times": "10", "rev-vdW-DF2": [-0.39, 0.0, 5.8, 5.7, 5.7], "r²SCAN+rVV10": [-0.52, 0.0, 5.8, 5.7, 5.7], "optB88-vdW": [-0.36, 0.0, 5.8, 5.7, 5.7], "RPBE": [-0.22, 0.0, 5.7, 5.5, 5.3]}, {"step": "H2* → 2 H*", "times": "10", "rev-vdW-DF2": [-0.13, 0.21, 12.0, 12.3, 12.5], "r²SCAN+rVV10": [-0.29, 0.2, 12.2, 12.5, 12.7], "optB88-vdW": [-0.09, 0.25, 11.7, 12.0, 12.3], "RPBE": [-0.07, 0.24, 11.8, 12.1, 12.3], "bonds_at_the_saddle": "H–H 1.38 Å", "log10_prefactor": 14.2}, {"step": "C2* + H* → CHC*", "times": "4", "rev-vdW-DF2": [-0.43, 0.86, 4.5, 6.0, 7.1], "r²SCAN+rVV10": [-0.31, 1.09, 2.0, 4.0, 5.4], "optB88-vdW": [-0.41, 0.9, 4.0, 5.7, 6.8], "RPBE": [-0.49, 0.81, 5.0, 6.4, 7.5], "bonds_at_the_saddle": "C–H 1.61 Å", "log10_prefactor": 13.6}, {"step": "CHC* + H* → CH2C*", "times": "4", "rev-vdW-DF2": [-0.41, 0.75, 5.0, 6.4, 7.4], "r²SCAN+rVV10": [-0.14, 0.82, 4.3, 5.8, 6.9], "optB88-vdW": [-0.56, 0.8, 4.6, 6.0, 7.0], "RPBE": [-0.53, 0.68, 5.8, 7.1, 8.0], "bonds_at_the_saddle": "C–H 1.55 Å", "log10_prefactor": 13.0}, {"step": "CH2C* + H* → CH2CH*", "times": "4", "rev-vdW-DF2": [-0.72, 0.57, 8.2, 9.2, 10.0], "r²SCAN+rVV10": [-0.72, 0.6, 7.9, 9.0, 9.8], "optB88-vdW": [-0.64, 0.67, 7.1, 8.3, 9.2], "RPBE": [-0.76, 0.55, 8.4, 9.4, 10.1], "bonds_at_the_saddle": "C–H 1.74 Å", "log10_prefactor": 14.2}, {"step": "CH* + H* → CH2*", "times": "2", "rev-vdW-DF2": [-0.41, 0.88, 4.1, 5.7, 6.9], "r²SCAN+rVV10": [-0.22, 1.2, 0.8, 3.0, 4.6], "optB88-vdW": [-0.49, 0.8, 5.0, 6.5, 7.5], "RPBE": [-0.45, 0.85, 4.4, 6.0, 7.1], "bonds_at_the_saddle": "C–H 1.68 Å", "log10_prefactor": 13.5}, {"step": "CH2* + CH* → CH2CH*", "times": "2", "rev-vdW-DF2": [0.04, 1.2, 0.1, 2.3, 3.9], "r²SCAN+rVV10": [0.27, 1.44, -2.5, 0.2, 2.1], "optB88-vdW": [0.04, 1.18, 0.2, 2.5, 4.0], "RPBE": [0.04, 1.23, -0.3, 2.0, 3.6], "bonds_at_the_saddle": "C–C 2.06 Å", "log10_prefactor": 12.9}, {"step": "CH2CH* + H* → C2H4*", "times": "6", "rev-vdW-DF2": [-0.28, 0.79, 4.6, 6.1, 7.1], "r²SCAN+rVV10": [-0.17, 0.72, 5.4, 6.7, 7.6], "optB88-vdW": [-0.41, 0.9, 3.5, 5.1, 6.3], "RPBE": [-0.44, 0.85, 4.0, 5.5, 6.6], "bonds_at_the_saddle": "C–H 1.46 Å", "log10_prefactor": 13.0}, {"step": "C2H4* → C2H4(g)", "times": "6", "rev-vdW-DF2": [1.42, 1.42, 2.6, 5.1, 6.8], "r²SCAN+rVV10": [1.61, 1.61, 0.6, 3.5, 5.4], "optB88-vdW": [1.48, 1.48, 1.9, 4.5, 6.3], "RPBE": [0.85, 0.85, 8.7, 10.1, 11.1], "log10_prefactor": 17.6}]}]}, "competing_reactions": {"fastest_steps_of_each_reactant_and_ligand": {"Co(iPr-amd)2*": [{"step": "Co(iPr-amd)2* → Co(iPr-amd)* + iPr-amd*", "values": "as above"}, {"step": "Co(iPr-amd)2* + H* → Co(iPr-amd)* + HiPr-amd*", "note": "Its top is the highest of several saddles.", "rev-vdW-DF2": [-3.0, 0.59, 7.1, 8.1, 8.9], "r²SCAN+rVV10": [-3.11, 0.73, 5.7, 6.9, 7.8], "optB88-vdW": [-2.78, 0.62, 6.8, 7.9, 8.6], "RPBE": [-3.03, 0.63, 6.8, 7.8, 8.6], "bonds_at_the_saddle": "Co–N 1.96 Å, N–H 1.52 Å", "log10_prefactor": 13.3}, {"step": "Co(iPr-amd)2* → Co(CH3CH(CH3)NC(CH2)NCH(CH3)CH3)(iPr-amd)* + H*", "rev-vdW-DF2": [-0.19, 0.56, 7.1, 8.0, 8.5], "r²SCAN+rVV10": [-0.34, 0.2, 11.0, 11.1, 11.2], "optB88-vdW": [-0.14, 0.57, 7.0, 7.8, 8.4], "RPBE": [-0.18, 0.8, 4.5, 5.8, 6.7], "bonds_at_the_saddle": "C–H 1.48 Å", "log10_prefactor": 12.9}, {"step": "Co(iPr-amd)2* → Co(iPr-amd)2(g)", "rev-vdW-DF2": [2.75, 2.75, -6.0, -1.0, 2.5], "r²SCAN+rVV10": [2.38, 2.38, -2.1, 2.2, 5.2], "optB88-vdW": [2.88, 2.88, -7.4, -2.1, 1.5], "RPBE": [-0.94, 0.0, 13.0, 13.1, 13.1], "log10_prefactor": 23.2}], "SiHCl3*": [{"step": "SiHCl3* → SiCl3* + H*", "note": "Its lowest proposed path had no saddle. Any further barrier is the height of a pose on that path over the lowest one.", "rev-vdW-DF2": [-0.87, 0.0, 13.0, 13.1, 13.1], "r²SCAN+rVV10": [-1.07, 0.0, 13.0, 13.1, 13.1], "optB88-vdW": [-0.74, 0.0, 13.0, 13.1, 13.1], "RPBE": [-0.56, 0.0, 13.0, 13.1, 13.1], "log10_prefactor": 13.1}, {"step": "SiHCl3* → SiHCl3(g)", "rev-vdW-DF2": [0.43, 0.43, 12.1, 12.7, 13.1], "r²SCAN+rVV10": [0.48, 0.48, 11.6, 12.3, 12.8], "optB88-vdW": [0.53, 0.53, 11.1, 11.9, 12.4], "RPBE": [-0.24, 0.0, 13.0, 13.1, 13.1], "log10_prefactor": 16.5}, {"step": "SiHCl3* → SiHCl2* + Cl*", "rev-vdW-DF2": [-0.89, 0.37, 8.5, 9.1, 9.5], "r²SCAN+rVV10": [-1.13, 0.3, 9.2, 9.7, 10.1], "optB88-vdW": [-0.76, 0.46, 7.5, 8.3, 8.8], "RPBE": [-0.6, 0.67, 5.2, 6.4, 7.2], "bonds_at_the_saddle": "Si–Cl 2.15 Å", "log10_prefactor": 12.3}], "H2*": [{"step": "H2* → 2 H*", "values": "as above"}, {"step": "H2* → H2(g)", "values": "as above"}], "iPr-amd*": [{"step": "iPr-amd* → CH3CH(CH3)NCCH3* + CH3CH(CH3)N*", "rev-vdW-DF2": [-1.03, 0.7, 5.8, 7.0, 7.8], "r²SCAN+rVV10": [-1.13, 0.62, 6.7, 7.7, 8.4], "optB88-vdW": [-1.13, 0.71, 5.7, 6.9, 7.7], "RPBE": [-1.1, 0.91, 3.5, 5.1, 6.2], "bonds_at_the_saddle": "C–N 1.94 Å", "log10_prefactor": 13.1}, {"step": "iPr-amd* → CH3CH(CH3)NC(CH2)NCH(CH3)CH3* + H*", "rev-vdW-DF2": [0.39, 1.01, 3.8, 5.3, 6.4], "r²SCAN+rVV10": [0.19, 0.97, 4.2, 5.6, 6.6], "optB88-vdW": [0.49, 1.18, 2.0, 3.8, 5.1], "RPBE": [0.95, 1.54, -1.8, 0.7, 2.4], "bonds_at_the_saddle": "C–H 1.58 Å", "log10_prefactor": 14.2}]}, "the_precursor_alone": {"about": "One dose and purge of the precursor on the clean face at 400 °C, in rev-vdW-DF2's simulation.", "gases_given_off_less_taken_up_per_nm2": {"H2(g)": 13, "HCN(g)": 2.0, "Co(iPr-amd)2(g)": -1.1, "C2H2(g)": 0.29}, "left_on_each_nm2": {"Si*": 6.9, "Co*": 3.9, "CHCC*": 2.9, "CHC(CH)N*": 1.9, "N*": 0.3, "SiN(C(CH3)(NCH(CH3)2))(CH(CH3)2)*": 0.12}, "one_of_its_routes": "Co(iPr-amd)2(g) → Co* + 3 CHC(CH)N* + HCN(g) + 2 CHCC* + 25/2 H2(g)", "steps": [{"step": "Co(iPr-amd)2(g) → Co(iPr-amd)2*", "values": "as above"}, {"step": "Co(iPr-amd)2* → Co(CH3CH(CH3)NC(CH2)NCH(CH3)CH3)(iPr-amd)* + H*", "values": "as above"}, {"step": "Co(CH3CH(CH3)NC(CH2)NCH(CH3)CH3)(iPr-amd)* → Co(iPr-amd)* + CH3CH(CH3)NC(CH2)NCH(CH3)CH3*", "note": "Its lowest proposed path had no saddle. Any further barrier is the height of a pose on that path over the lowest one.", "rev-vdW-DF2": [-2.59, 0.15, 11.0, 11.4, 11.6], "r²SCAN+rVV10": [-2.78, 0.0, 13.0, 13.1, 13.1], "optB88-vdW": [-2.3, 0.19, 10.6, 11.0, 11.3], "RPBE": [-2.26, 0.45, 7.8, 8.7, 9.4], "log10_prefactor": 12.7}, {"step": "Co(iPr-amd)* → Co* + iPr-amd*", "rev-vdW-DF2": [-0.39, 0.38, 8.5, 9.1, 9.6], "r²SCAN+rVV10": [-0.41, 0.37, 8.6, 9.2, 9.7], "optB88-vdW": [-0.41, 0.4, 8.3, 9.0, 9.5], "RPBE": [-0.44, 0.56, 6.6, 7.5, 8.2], "bonds_at_the_saddle": "Co–N 2.32 Å", "log10_prefactor": 12.5}, {"step": "CH3CH(CH3)NC(CH2)NCH(CH3)CH3* → CH3CH(CH3)NC(CH)NCH(CH3)CH3* + H*", "values": "as above"}, {"step": "iPr-amd* → CH3CH(CH3)NCCH3* + CH3CH(CH3)N*", "values": "as above"}, {"step": "CH3CH(CH3)NC(CH)NCH(CH3)CH3* → CH3CH(CH3)NC(C)NCH(CH3)CH3* + H*", "values": "as above"}, {"step": "CH3CH(CH3)NC(C)NCH(CH3)CH3* → CH3CH(CH3)NCC* + CH3CH(CH3)N*", "values": "as above"}, {"step": "CH3CH(CH3)NCCH3* → CH3CH(CH2)NCCH3* + H*", "rev-vdW-DF2": [0.25, 0.86, 4.8, 6.2, 7.2], "r²SCAN+rVV10": [0.1, 0.82, 5.2, 6.5, 7.5], "optB88-vdW": [0.34, 0.96, 3.7, 5.3, 6.4], "RPBE": [0.44, 1.01, 3.2, 4.9, 6.1], "bonds_at_the_saddle": "C–H 1.59 Å", "log10_prefactor": 13.7}, {"step": "CH3CH(CH2)NCCH3* → CH3C(CH2)NCCH3* + H*", "rev-vdW-DF2": [0.32, 0.91, 4.5, 5.9, 6.9], "r²SCAN+rVV10": [0.3, 0.96, 3.9, 5.4, 6.5], "optB88-vdW": [0.33, 0.98, 3.7, 5.3, 6.3], "RPBE": [0.48, 1.15, 1.9, 3.8, 5.1], "bonds_at_the_saddle": "C–H 1.49 Å", "log10_prefactor": 13.9}, {"step": "CH3C(CH2)NCCH3* → CH3CNC(CH2)CH2* + H*", "rev-vdW-DF2": [0.1, 0.63, 7.8, 8.7, 9.4], "r²SCAN+rVV10": [-0.12, 0.45, 9.8, 10.4, 10.8], "optB88-vdW": [0.21, 0.82, 5.8, 7.1, 8.0], "RPBE": [0.32, 0.81, 5.9, 7.2, 8.1], "bonds_at_the_saddle": "C–H 1.48 Å", "log10_prefactor": 14.3}, {"step": "CH3CNC(CH2)CH2* → CH2C(CH2)NCCH2* + H*", "rev-vdW-DF2": [0.21, 0.58, 7.2, 8.2, 8.8], "r²SCAN+rVV10": [0.06, 0.51, 8.0, 8.8, 9.4], "optB88-vdW": [0.31, 0.68, 6.2, 7.3, 8.1], "RPBE": [0.33, 0.8, 4.9, 6.3, 7.2], "bonds_at_the_saddle": "C–H 1.54 Å", "log10_prefactor": 13.3}, {"step": "CH2C(CH2)NCCH2* → CH2CNCCH2* + CH2*", "rev-vdW-DF2": [-0.09, 1.37, -0.5, 2.0, 3.7], "r²SCAN+rVV10": [-0.14, 1.38, -0.6, 1.9, 3.6], "optB88-vdW": [-0.13, 1.43, -1.1, 1.5, 3.2], "RPBE": [-0.11, 1.42, -1.0, 1.5, 3.3], "bonds_at_the_saddle": "C–C 2.17 Å", "log10_prefactor": 14.0}, {"step": "CH3CH(CH3)NCC* → CH3CH(CH3)N* + C2*", "values": "as above"}, {"step": "CH2CNCCH2* → CH2CNCCH* + H*", "rev-vdW-DF2": [0.51, 0.89, 4.6, 6.0, 7.1], "r²SCAN+rVV10": [0.38, 0.85, 5.0, 6.3, 7.3], "optB88-vdW": [0.57, 0.98, 3.6, 5.2, 6.4], "RPBE": [0.66, 1.04, 3.0, 4.7, 5.9], "bonds_at_the_saddle": "C–H 1.71 Å", "log10_prefactor": 13.8}, {"step": "CH3CH(CH3)N* → CH3CH(CH2)N* + H*", "times": "3", "values": "as above"}, {"step": "CH3CH(CH2)N* → CH3CH(CH)N* + H*", "times": "3", "values": "as above"}, {"step": "CH3CH(CH)N* → CH3C(CH)N* + H*", "times": "3", "values": "as above"}, {"step": "CH2CNCCH* → CHCN* + CH2C*", "rev-vdW-DF2": [0.34, 1.58, -2.3, 0.6, 2.6], "r²SCAN+rVV10": [0.32, 1.62, -2.7, 0.3, 2.4], "optB88-vdW": [0.16, 1.48, -1.2, 1.5, 3.4], "RPBE": [0.11, 1.25, 1.3, 3.5, 5.1], "bonds_at_the_saddle": "N–C 2.24 Å", "log10_prefactor": 14.5}, {"step": "CH3C(CH)N* → CH2C(CH)N* + H*", "times": "3", "values": "as above"}, {"step": "CH2C(CH)N* → CHC(CH)N* + H*", "times": "3", "values": "as above"}, {"step": "CHCN* → CN* + CH*", "rev-vdW-DF2": [0.31, 1.22, 0.4, 2.6, 4.1], "r²SCAN+rVV10": [0.13, 1.36, -1.1, 1.3, 3.1], "optB88-vdW": [0.3, 1.19, 0.7, 2.8, 4.3], "RPBE": [0.24, 1.2, 0.6, 2.7, 4.3], "bonds_at_the_saddle": "C–C 2.38 Å", "log10_prefactor": 13.3}, {"step": "CH2C* → CHC* + H*", "rev-vdW-DF2": [0.41, 1.16, 2.1, 4.0, 5.4], "r²SCAN+rVV10": [0.14, 0.96, 4.3, 5.8, 6.9], "optB88-vdW": [0.56, 1.36, 0.0, 2.3, 3.9], "RPBE": [0.53, 1.21, 1.6, 3.6, 5.1], "bonds_at_the_saddle": "C–H 1.55 Å", "log10_prefactor": 14.3}, {"step": "CHC* → C2* + H*", "rev-vdW-DF2": [0.43, 1.29, 0.8, 3.1, 4.6], "r²SCAN+rVV10": [0.31, 1.4, -0.4, 2.0, 3.7], "optB88-vdW": [0.41, 1.31, 0.6, 2.9, 4.5], "RPBE": [0.49, 1.3, 0.7, 2.9, 4.5], "bonds_at_the_saddle": "C–H 1.61 Å", "log10_prefactor": 14.4}, {"step": "CH2* → CH* + H*", "rev-vdW-DF2": [0.41, 1.3, 0.5, 2.7, 4.3], "r²SCAN+rVV10": [0.22, 1.42, -0.8, 1.7, 3.4], "optB88-vdW": [0.49, 1.29, 0.6, 2.8, 4.4], "RPBE": [0.45, 1.3, 0.5, 2.7, 4.3], "bonds_at_the_saddle": "C–H 1.68 Å", "log10_prefactor": 14.1}, {"step": "CN* + H* → HCN*", "values": "as above"}, {"step": "HCN* → HCN(g)", "values": "as above"}, {"step": "C2* + CH* → CHCC*", "times": "2", "rev-vdW-DF2": [-0.5, 1.14, 1.1, 3.2, 4.7], "r²SCAN+rVV10": [-0.31, 1.44, -2.0, 0.6, 2.4], "optB88-vdW": [-0.46, 1.14, 1.2, 3.3, 4.7], "RPBE": [-0.43, 1.18, 0.7, 2.9, 4.4], "bonds_at_the_saddle": "C–C 2.26 Å", "log10_prefactor": 13.3}, {"step": "2 H* → H2*", "times": "25/2", "values": "as above"}, {"step": "H2* → H2(g)", "times": "25/2", "values": "as above"}]}, "by_thermodynamics": {"about": "Each reactant's most favourable overall reaction by itself or with the film, whatever its rate, among the calculated solids and this network's gases, by rev-vdW-DF2's free energy at 300 °C.", "Co(iPr-amd)2": {"reaction": "20 CoSi2(s) + Co(iPr-amd)2(g) → Si3N4(s) + 21 CoSi(s) + 16 SiC(s) + 17 H2(g)", "electronic energy, and free energy at 200, 300 and 400 °C with each gas at 1 bar, in eV": {"rev-vdW-DF2": [-10.47, -21.76, -23.35, -24.94], "r²SCAN+rVV10": [-9.68, -20.98, -22.57, -24.15], "optB88-vdW": [-11.3, -22.59, -24.18, -25.77], "RPBE": [-4.65, -15.94, -17.53, -19.12]}, "agreement": "The functionals agree on the sign at 300 °C, where they differ by up to 6.65 eV, or 30% of its mean size."}, "SiHCl3": {"reaction": "SiHCl3(g) → 1/4 Si(s) + 3/4 SiCl4(g) + 1/2 H2(g)", "electronic energy, and free energy at 200, 300 and 400 °C with each gas at 1 bar, in eV": {"rev-vdW-DF2": [-0.01, -0.08, -0.09, -0.1], "r²SCAN+rVV10": [0.0, -0.07, -0.08, -0.09], "optB88-vdW": [0.0, -0.06, -0.07, -0.09], "RPBE": [0.08, 0.01, 0.0, -0.01]}, "agreement": "The functionals disagree on the sign at 300 °C, where they differ by up to 0.09 eV."}, "H2": "none"}, "decomposition_in_the_gas": {"method": "Single points in Gaussian bases in our DFT code, on PBE0-D3(BJ) structures, for the single steps that a search with the learned potential OrbMol-v2 found likeliest. Saddles have transition-state theory's rates, and bonds that break without one a ceiling, from rejoining at every collision. The rates are for 10 Pa of the vapour in 100 Pa of N2, and are forward ones alone, so less is lost where the products rejoin. Surfaces, chains and routes of several steps aren't counted, and can be far faster. Against 5 measured rates of silanes' and aluminium alkyls' eliminations at high pressure, the rates were off by a mean factor of 18.1 in ωB97M-V, 19.8 in PBE0-D3(BJ) and 86.0 in r²SCAN-D4. As free-energy barriers, in ωB97M-V, 8 differences between them of over 0.2 eV (0.68 on average) were 29% off, and 100% had the right sign. So ωB97M-V missed our pass mark (tenfold, with differences under 50% off and 85% right in sign). No transition metal's rate was checked, nor the slowing at low pressure. These rates aren't in the simulation.", "Co(iPr-amd)2": {"fastest_at_400_°C": "Co(iPr-amd)2 → CoH(iPr-amd) + CH3CH(CH3)NC(CH3)NC(CH3)CH3", "log10 of the calculated channels' forward rate per second at 200, 300 and 400 °C": {"ωB97M-V": [-5.5, -2.3, 0.0], "PBE0-D3(BJ)": [-6.2, -1.9, 0.3], "r²SCAN-D4": [-5.7, -0.9, 1.3], "ωB97M(2)": [-6.5, -2.5, -0.1]}}, "SiHCl3": {"fastest_at_400_°C": "SiHCl3 → SiCl2 + HCl", "log10 of the calculated channels' forward rate per second at 200, 300 and 400 °C": {"ωB97M-V": [-18.0, -12.5, -8.6], "PBE0-D3(BJ)": [-16.2, -11.0, -7.4], "r²SCAN-D4": [-15.6, -10.5, -7.0], "ωB97M(2)": [-18.8, -13.1, -9.2], "CCSD(T)": [-18.4, -12.8, -8.9]}}, "H2": {"fastest_at_400_°C": "H2 → 2 H", "log10 of a ceiling on the calculated channels' forward rate per second at 200, 300 and 400 °C": {"ωB97M-V": [-39.8, -31.6, -25.8], "PBE0-D3(BJ)": [-38.0, -30.1, -24.5], "r²SCAN-D4": [-39.4, -31.3, -25.6], "ωB97M(2)": [-39.8, -31.6, -25.8], "CCSD(T)": [-40.2, -31.9, -26.1]}}}}, "simulated_growth": {"about": "Simulated every 25 °C. Growth is the metal's atoms a nm² in the last cycle, and counts from 0.15. It's unlimited, as in chemical vapour deposition, if it's over 30 or if a dose of the precursor by itself still deposits over a quarter as much after 200 to 1,900 s of it, on the shared steps, which lack any traps or routes that this cycle's add. That deposit may then still be changing, by tenfold or more. What one reactant deposits otherwise is named at about that share, and etching is a net loss of the metal. Such rates assume an endless supply of gas. Self-limited growth needn't be saturated, since the cycle may clear the residues that stop a reactant by itself. A window is where growth is self-limited, the metal's share of the deposit is within 9 at.% of the film's, the precursor doesn't go on depositing with its residues, and no foreign solid is named. One is named only if it's favoured at the end of every dose (in unlimited growth, of the precursor's), among the elements and the incomplete set of compounds, nearly all binary, that were calculated. The face also has to hold over one atom a nm² of each of its foreign elements, even if only in whole ligands, so a solid may be favoured within a window too. Of several, the one that gains most for each of its atoms is named, though another may be more stable. Where the cycles swing, and no solid passes that test in all of them, one that passes it in over half of them is named. All four functionals put every checked deposition from a halide, a carbonyl or RuO4 too far uphill, by about half of its enthalpy's mean size, so a lack of growth, or etching, may be false even where they agree.", "doubt": "As the precursor lands, a ligand already lets go of much of its hold on the metal, so its binding includes that, and its first barriers aren't those of the whole molecule. Whether a search finds such a form is partly chance, and can make similar precursors' binding differ by over 2 eV. The precursor's carbon has no sink in the model's main runs, so any that stays shuts the face, and limits the growth by assumption. A lack of deposition by the precursor alone, or a window's upper end, is therefore no sign that it's stable. In the other limit, if its carbon can also become graphite with no barrier, which may be too easy, the precursor alone first goes on depositing at 375 °C in rev-vdW-DF2. Only bare C atoms and chains become graphite, so any other fragments can jam the face, and delay that by over 100 K. Each functional takes free Co(iPr-amd)2 at its own lowest spin, with 1 unpaired electron in rev-vdW-DF2, but 3 in r²SCAN+rVV10 and 3 in RPBE. On the face they all began from rev-vdW-DF2's spin, so one that favours another may bind it too weakly, by up to several tenths of an eV. Up to 400 °C the film is etched as CoCl2 in only some functionals (400 °C in r²SCAN+rVV10; 400 °C in RPBE), so that may be their error.", "rev-vdW-DF2": {"outcomes": {"50 to 175 °C": "no growth of CoSi2, with solid Si3N4 favoured", "200 °C": "no growth of CoSi2, with solid C favoured", "225 to 250 °C": "no growth of CoSi2, with solid Si3N4 favoured", "275 °C": "no growth of CoSi2, with solid C favoured", "300 to 350 °C": "no growth of CoSi2, with solid Si3N4 favoured", "375 °C": "self-limited growth, off the film's composition, with solid C favoured", "400 to 525 °C": "self-limited growth, off the film's composition", "550 to 575 °C": "etching", "600 to 650 °C": "etching; a dose converts or removes nearly all of the main solid within reach, so the amounts may depend on that assumed depth"}, "°C": [100, 150, 200, 250, 300, 350, 400], "Co in a cycle": [0, 0, 0, 0, 0, 0.0087, 0.85], "Si in a cycle": [0, -0.035, 0, 0, 0, 0, 0.034], "Co from the precursor alone, with no sink for its carbon": [0, 0, 0, 0, 0, 0, 0], "Co from the precursor alone, if its residues can form solids, and its carbon graphite, with no barrier": [0, 0, 0, 0, 0, 0.015, 0.95], "still_changing_in_the_last_cycle": "175 °C", "where_the_film_loses_almost_only_Si,_which_can't_last": "125 to 150 °C", "C left in broken ligands by its first dose": [29, 27, 22, 21, 21, 19, 15], "at_350_°C_where_the_cycles_give_no_growth": {"left_on_each_nm2": {"Co*": 5.0, "CoCl*": 4.9, "CHC(CH)N*": 3.6, "N*": 0.66}, "most_limiting_step": "CH* + N* → HCN*, in the dose and purge of H2. Its barrier on the bare face is 1.21 eV. Made ten times faster both ways, it raises the growth a few cycles later from 0.0087 to 0.027, the most of 51 tried that pile up no residue. Over the last 20 of 200 more cycles the mean growth is 0.027 with that haste, and 0.0087 without."}}, "r²SCAN+rVV10": {"outcomes": {"50 °C": "no growth of CoSi2, with solid C favoured", "75 to 200 °C": "no growth of CoSi2, with solid Si3N4 favoured", "225 to 250 °C": "no growth of CoSi2, with solid C favoured", "275 to 375 °C": "no growth of CoSi2, with solid Si3N4 favoured", "400 °C": "etching, with solid Si3N4 favoured", "425 °C": "etching, with solid Si3N4 favoured; a dose converts or removes nearly all of the main solid within reach, so the amounts may depend on that assumed depth", "450 °C": "etching, with solid C favoured; a dose converts or removes nearly all of the main solid within reach, so the amounts may depend on that assumed depth", "475 to 650 °C": "etching; a dose converts or removes nearly all of the main solid within reach, so the amounts may depend on that assumed depth"}, "°C": [100, 150, 200, 250, 300, 350, 400], "Co in a cycle": [0, 0, 0, 0, 0, 0.046, -0.84], "Si in a cycle": [0, 0, 0.0066, 0.0079, 0, 0.047, -1.7], "Co from the precursor alone, with no sink for its carbon": [0, 0, 0, 0, 0, 0, 0], "Co from the precursor alone, if its residues can form solids, and its carbon graphite, with no barrier": [0, 0, 0, 0, 0, 0, 0.041], "where_the_film_loses_almost_only_Si,_which_can't_last": "275 °C", "C left in broken ligands by its first dose": [15, 14, 13, 13, 14, 13, 14], "at_375_°C_where_the_cycles_give_no_growth": {"left_on_each_nm2": {"Co*": 5.0, "CHC(CH)N*": 3.2, "CoCl*": 1.5, "N*": 0.76}}}, "optB88-vdW": {"outcomes": {"50 to 75 °C": "no growth of CoSi2, with solid C favoured", "100 to 250 °C": "no growth of CoSi2, with solid Si3N4 favoured", "275 to 325 °C": "no growth of CoSi2, with solid C favoured", "350 to 375 °C": "self-limited growth, off the film's composition, with solid C favoured", "400 °C": "self-limited growth, off the film's composition", "425 °C": "no growth of CoSi2", "450 to 475 °C": "etching", "500 to 650 °C": "etching; a dose converts or removes nearly all of the main solid within reach, so the amounts may depend on that assumed depth"}, "°C": [100, 150, 200, 250, 300, 350, 400], "Co in a cycle": [0, 0, 0, 0, 0.049, 0.36, 0.67], "Si in a cycle": [-0.01, 0, 0, 0, 0.023, 0.0093, 0], "Co from the precursor alone, with no sink for its carbon": [0, 0, 0, 0, -0.0059, 0, 0], "Co from the precursor alone, if its residues can form solids, and its carbon graphite, with no barrier": [0, 0, 0, 0, 0, 0.45, 2.4], "still_changing_in_the_last_cycle": "50 and 125 °C", "where_the_film_loses_almost_only_Si,_which_can't_last": "100 °C", "earlier_cycles_that_did_grow_where_the_last_doesn't,_if_ten_or_more": {"325 °C": 11}, "where_the_layer_swings_from_cycle_to_cycle_so_that_the_last_ones'_mean_is_given": "250 °C", "C left in broken ligands by its first dose": [29, 28, 27, 20, 24, 21, 17], "at_325_°C_where_the_cycles_give_no_growth": {"left_on_each_nm2": {"Co*": 5.0, "CoCl*": 4.9, "CHC(CH)N*": 2.7, "N*": 1.5}, "most_limiting_step": "CH* + N* → HCN*, in the dose and purge of Co(iPr-amd)2. Its barrier on the bare face is 1.20 eV. Made ten times faster both ways, it raises the growth a few cycles later from 0.13 to 0.42, the most of 45 tried that pile up no residue. Over the last 20 of 200 more cycles the mean growth is 0.5 with that haste, and 0.13 without."}}, "RPBE": {"outcomes": {"50 to 375 °C": "no growth of CoSi2", "400 to 450 °C": "etching", "475 to 650 °C": "etching; a dose converts or removes nearly all of the main solid within reach, so the amounts may depend on that assumed depth"}, "°C": [100, 150, 200, 250, 300, 350, 400], "Co in a cycle": [0, -0.0073, -0.007, 0, -0.0068, -0.044, -0.2], "Si in a cycle": [0, -0.017, -0.014, 0, -0.014, -0.088, -0.39], "Co from the precursor alone, with no sink for its carbon": [0, 0, 0, 0, 0, 0, "etches all within reach"], "Co from the precursor alone, if its residues can form solids, and its carbon graphite, with no barrier": [0, 0, 0, 0, 0, 0, 0], "still_changing_in_the_last_cycle": "75 and 200 to 225 °C", "where_the_film_loses_almost_only_Si,_which_can't_last": "175 °C", "C left in broken ligands by its first dose": [0, 0, 0, 0, 0, 0, 0], "at_375_°C_where_the_cycles_give_no_growth": {"left_on_each_nm2": {"Co*": 5.0, "CoCl*": 4.7}}}, "rev-vdW-DF2, if every adsorbate crowds every other": {"50 to 175 °C": "no growth of CoSi2, with solid C favoured", "200 °C": "no growth of CoSi2, with solid Si3N4 favoured", "225 °C": "no growth of CoSi2, with solid C favoured", "250 to 400 °C": "no growth of CoSi2, with solid Si3N4 favoured", "425 to 650 °C": "no growth of CoSi2"}, "rev-vdW-DF2, if a metal atom can join or leave the film with one halogen, as at a kink": {"50 to 175 °C": "no growth of CoSi2, with solid Si3N4 favoured", "200 °C": "no growth of CoSi2, with solid C favoured", "225 to 250 °C": "no growth of CoSi2, with solid Si3N4 favoured", "275 °C": "no growth of CoSi2, with solid C favoured", "300 to 350 °C": "no growth of CoSi2, with solid Si3N4 favoured", "375 °C": "self-limited growth, off the film's composition, with solid C favoured", "400 to 525 °C": "self-limited growth, off the film's composition", "550 to 575 °C": "etching", "600 to 650 °C": "etching; a dose converts or removes nearly all of the main solid within reach, so the amounts may depend on that assumed depth"}}, "one_simulated_cycle": {"about": "Cycle 100 of rev-vdW-DF2's simulation at 400 °C, on each nm². Only the largest amounts are given.", "doses": [{"dose": "Co(iPr-amd)2", "gases_given_off_less_taken_up": {"H2(g)": 10, "HCN(g)": 2.1, "Co(iPr-amd)2(g)": -0.89, "HiPr-amd(g)": 0.19, "C2H2(g)": 0.029}, "left_after_its_purge": {"Co*": 5.0, "CoCl*": 4.9, "CHCC*": 2.4, "CHC(CH)N*": 0.8, "N*": 0.56, "C2*": 0.45}, "change_in_solids": {"Co(s)": 0.89}}, {"dose": "SiHCl3", "gases_given_off_less_taken_up": {"HCN(g)": 0.93, "SiHCl3(g)": -0.29, "SiCl2(g)": 0.26, "HCl(g)": 0.15, "H2(g)": 0.041, "CoCl2(g)": 0.039}, "left_after_its_purge": {"Co*": 5.0, "CoCl*": 5.0, "CHCC*": 2.8, "C2*": 0.34, "N*": 0.27, "CHC(CH)N*": 0.16}, "change_in_solids": {"Co(s)": -0.18, "Co2Si(s)": 0.034}}, {"dose": "H2", "gases_given_off_less_taken_up": {"H2(g)": -8.4, "C2H4(g)": 4.0, "CH4(g)": 0.43, "CH3CHCH2(g)": 0.31, "HCl(g)": 0.13, "HCN(g)": 0.073, "CH3CCH(g)": 0.021}, "left_after_its_purge": {"Co*": 5.0, "CoCl*": 4.9, "N*": 0.34, "C2*": 0.08}, "change_in_solids": {"Co(s)": 0.072}}]}, "simulated_window_up_to_400_°C": {"rev-vdW-DF2": "none", "r²SCAN+rVV10": "none", "optB88-vdW": "none", "RPBE": "none", "agreement": "No functional has one.", "rev-vdW-DF2, if every adsorbate crowds every other": "none", "rev-vdW-DF2, if a metal atom can join or leave the film with one halogen, as at a kink": "none", "self-limited growth, without the window's other conditions": {"rev-vdW-DF2": "375 to 400 °C", "r²SCAN+rVV10": "none", "optB88-vdW": "350 to 400 °C", "RPBE": "none"}}}